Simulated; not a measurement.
{"formula": "RbKNaBi", "space_group": "P6_3mc", "property": "band gap", "method": {"name": "HSE06, without phonons or spin–orbit coupling, but for the values that name the coupling", "program": "dft", "known_error": "In our tests on 27 semiconductors to which it gave under 1 eV, HSE06 missed the measured gap by 0.2 eV on average."}, "notes": ["The change that spin–orbit coupling makes to the gap is from HSE06 made self-consistent with it.", "In our tests on 16 gaps under 4 eV, HSE06 with the coupling was 0.2 eV narrower than measured on average, and it can be 1 eV narrower in an ionic crystal."], "caution": "Some of these results are doubtful; see the notes after them.", "structure": {"cell": {"a": 5.735, "c": 11.432}, "sites": [["Rb", "2b", "1/3", "2/3", 0], ["K", "2b", "1/3", "2/3", 0.3282], ["Na", "2a", 0, 0, 0.1701], ["Bi", "2b", "1/3", "2/3", 0.6665]], "relaxed_in": "r²SCAN+rVV10", "starting_structure": "a calculated one from the Open Quantum Materials Database"}, "values": {"band_gap_eV": 0.39, "gap_type": "direct", "valence_top_at": "Γ", "conduction_bottom_at": "Γ", "least_direct_gap_eV": 0.39, "band_gap_with_spin_orbit_eV": 0.0}, "ground_state": {"method": "r²SCAN+rVV10", "program": "dft", "energy_above_hull_meV_per_atom": 6, "band_gap_eV": 0.32, "band_gap_with_spin_orbit_eV": 0.0, "magnetic_order": "none"}, "notes_on_the_results": {"notes": ["With the coupling, any gap is under 0.05 eV."]}, "run_times": {"this_property": ["HSE06 single point with band energies, 3 runs (8 atoms): from 25 s (18 k-points, bands at 3 k-points) to 62 s (75 k-points, bands at 6 k-points) on 16 vCPUs (Intel Xeon), summing to 2.1 min.", "HSE06+SOC single point with band energies (8 atoms, 32 k-points, bands at 2 k-points): 2.4 min on 16 vCPUs (Intel Xeon).", "Together these used 72 vCPU-minutes."]}}